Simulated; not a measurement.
{"formula": "CaRu4B4", "space_group": "P4_2/nmc", "property": "optical response and colour of a metal", "method": {"name": "r²SCAN", "program": "dft", "known_error": "In our tests on 21 metals, its reflectance near 633 nm missed the measured one by 4 percentage points in the median, but by 19 to 28 in copper, TiN and AuAl₂, and in an earlier test by 38 in VN."}, "notes": ["The spectrum is that of independent particles, without local fields or spin–orbit coupling. The free electrons' damping isn't calculated, but taken as 0.1 eV. The transitions between bands are smeared by 0.1 eV, and their lifetimes, which would smooth peaks and dips, are left out.", "A reflectance is a flat surface's at normal incidence, and the colour is that of its mirror reflection in daylight. They and ε are means over polarisations. The film is free-standing and has that mean ε, and the sunlight is AM1.5G. The sphere is far smaller than the wavelength, and a value for a range is a mean over photon energy.", "The lowest plasmon is taken as the first energy at which ε₁ rises through zero with an ε₂ under 2, or under 5 if that zero is sharp. The strongest peak of energy loss can lie far higher. Over 8 eV ε₁ often grazes zero, so the plasmon can be many eV wide, and another zero could have counted. Its energy hasn't been tested against measurement."], "caution": "The crystal's structure or ground state is in some doubt; see the notes after the results.", "values": {"unscreened_plasma_energy_of_free_electrons_eV": 3.41, "least_unscreened_plasma_energy_over_polarisations_eV": 3.0, "polarisation_of_plasmon_and_onset": "across c", "lowest_plasmon_eV": 21.53, "interband_onset_eV": null, "reflectance_percent": {"450 nm": 52, "550 nm": 53, "633 nm": 59, "650 nm": 59}, "permittivity_at_633_nm": {"ε1": -2.1, "ε2": 23}, "interband_ε2": {"0.5 eV": 68, "0.75 eV": 29, "1 eV": 27, "1.25 eV": 31, "1.5 eV": 33, "2 eV": 22, "3 eV": 17, "5 eV": 8.7}, "plasmonic_quality_−ε1/ε2_at_633_nm": 0.09, "colour_CIELAB": {"L*": 79, "a*": 2, "b*": 2, "C*": 3}, "sunlight_absorbed_by_an_opaque_piece_percent": 42, "daylight_through_a_10_nm_film_percent": 22, "width_of_hyperbolic_range_eV": 0.0, "absorption_of_a_small_sphere_in_water_um2_per_um3": {"400 to 700 nm": 13, "700 to 1350 nm": 4.3}, "mean_interband_ε2_from_800_to_2500_nm": 33}, "structure": {"origin_choice": 2, "cell": {"a": 5.373, "c": 7.215}, "sites": [["Ca", "2a", 0.75, 0.25, 0.75], ["Ru", "8g", 0.25, 0.5051, 0.6091], ["B", "8g", 0.25, 0.0742, 0.9008]], "relaxed_in": "r²SCAN", "starting_structure": "a calculated one from the Alexandria database"}, "ground_state": {"method": "r²SCAN", "program": "dft", "energy_above_hull_meV_per_atom": 87, "magnetic_order": "none"}, "notes_on_the_results": {"notes": ["The free electrons' plasma energy is 3.41 eV (3.6 across c and 3.0 along c). The plasmon is given for light polarised across c, where the crystal conducts best. That polarisation's ε₁ first rises through zero at 0.95 eV, but with an ε₂ of 30 that is too damped to count as a plasmon. The lowest zero that is sharp, or has little loss, is the plasmon at 21.53 eV.", "Up to 8 eV, the mean ε₂ of the transitions between bands has a local peak of 33 at 1.5 eV. For light polarised across c, the ε₂ of the transitions between bands is already over 1 at 0.3 eV, the lowest energy that is looked at, so no onset is given. A clear window, in which it stays under 1 just above the plasmon, is looked for only where the plasmon lies under 5 eV.", "At 633 nm, by axis, ε is −6.7 + 23i across c and 7.1 + 23i along c. Depending on the polarisation, it reflects 62% across c and 52% along c, a contrast of 10 points.", "The absorption of a small sphere of it in water has no strong, clear peak between 0.5 and 5 eV, but rises to 53 μm² per μm³ by 5 eV. The sphere's plasmon needs ε₁ near −3.5 and a small ε₂.", "From 5.64 eV to 7.22 eV, ε₁ is negative for one polarisation and positive for another, and that is the widest of several such stretches. But to count as hyperbolic it has to be larger in size than ε₂ in both, and no such range is 0.05 eV wide. Within that stretch it comes nearest at 6.56 eV, where ε is 1.4 + 7.1i across c and −1.9 + 7.5i along c.", "The remaining notes are on the crystal's structure and ground state.", "Another structure of this formula, one from Alexandria in space group P4_2/n, lies 69 meV per atom below the crystal."]}, "run_times": {"this_property": ["r²SCAN single point with independent-particle optics (18 atoms, 294 k-points, 147-point k-mesh for the optics, 206 bands, k·p interpolation between the k-points): 3.0 min on 4 vCPUs (Intel Xeon)."]}}